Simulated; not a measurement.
{"formula": "K2OsBr6", "space_group": "I4/mmm", "property": "dielectric response", "method": {"name": "r²SCAN+rVV10 finite displacements for the vibrations and the Born charges, by forces and Berry phases, and HSE06 perturbation theory for the electronic permittivity, at 0 K, in its magnetic order", "program": "dft", "known_error": "In our tests of this method on magnetic insulators in which HSE06 gave a value, most of them with a U, the electronic permittivity was typically 5% from the measured one (12 crystals, whose mean errors reached 10%), and the static one typically 7% (15, many measured at room temperature, whose mean errors reached 21%), but no tested crystal had a moment on a 4d or 5d metal."}, "notes": ["Perturbation theory here doesn't take r²SCAN with spin, so the electronic permittivity is HSE06's, on the same structure.", "The indices and the reflectance, at normal incidence, hold well below the gap and above the vibrations, and the polarisability is by Clausius and Mossotti's relation. A single permittivity is a mean over directions, and the single index and the reflectance follow from the mean electronic permittivity. The principal indices are listed lowest first, and the birefringence is their spread.", "Tensors have x along a and y in the plane of a and b, and a Born tensor is that of the atom at its site's listed position, with a row for each direction of the field. An element's sites are numbered in the structure's order.", "The listed frequencies are harmonic, at Γ and transverse, with each degenerate set given once, and a negative one is imaginary. Stability away from Γ wasn't calculated.", "The remaining notes are on the crystal's structure and ground state.", "The ground state's two gaps alone don't show whether spin–orbit coupling has inverted the bands.", "Without a U, the gap in r²SCAN+rVV10 of a compound with moments on an open d shell can be several times too narrow.", "With spin–orbit coupling a gap in r²SCAN+rVV10 is usually too narrow, unless the bands are inverted, so it needn't be nearer the real one than the gap without.", "The magnetic orders were compared without spin–orbit coupling, which is strong on Os, and can change which is lowest.", "r²SCAN+rVV10 can choose the wrong magnetic order, or give one to a crystal that really has none."], "caution": "Some of these results are doubtful; see the notes after them.", "values": {"static_permittivity": null, "electronic_permittivity": 3.94, "ionic_permittivity": null, "refractive_index": 1.99, "principal_refractive_indices": [1.956, 1.956, 2.046], "birefringence": 0.09, "reflectance_below_the_gap": 0.109, "electronic_polarisability_Å3_per_formula_unit": 31.7, "static_permittivity_tensor": null, "electronic_permittivity_tensor": [[3.82, 0, 0], [0, 3.82, 0], [0, 0, 4.19]], "born_charges_e": [{"site": "K", "mean": 1.25, "tensor": [[1.27, 0, 0], [0, 1.27, 0], [0, 0, 1.23]]}, {"site": "Os", "mean": 3.27, "tensor": [[2.73, 0, 0], [0, 2.73, 0], [0, 0, 4.34]]}, {"site": "Br1", "mean": -1.06, "tensor": [[-0.52, 0, 0], [0, -0.52, 0], [0, 0, -2.13]]}, {"site": "Br2", "mean": -0.92, "tensor": [[-1.06, -0.69, 0], [-0.69, -1.06, 0], [0, 0, -0.63]]}], "infrared_active_frequencies_cm-1": [60, 68, 81, 117, 125, 221, 230], "permittivity_that_each_adds": null, "other_optical_frequencies_cm-1": [-29, 17, 63, 74, 80, 106, 119, 174, 188, 226], "highest_polar_longitudinal_frequency_cm-1": 250}, "structure": {"cell": {"a": 7.466, "c": 9.604}, "sites": [["K", "4d", 0, 0.5, 0.25], ["Os", "2a", 0, 0, 0], ["Br", "4e", 0, 0, 0.2553], ["Br", "8h", 0.2373, 0.2373, 0]], "relaxed_in": "r²SCAN+rVV10", "starting_structure": "a measured one from the Crystallography Open Database"}, "ground_state": {"method": "r²SCAN+rVV10", "program": "dft", "energy_above_hull_meV_per_atom": 5, "magnetic_order": "antiferromagnetic", "kind_of_order_is_decided_in_this_method": false}, "notes_on_the_results": {"notes": ["Those differ slightly, which adds to the error of any difference between the runs, and can by itself fail a check.", "The static permittivity is too unsure to count as a result. A vibration at Γ is imaginary, at 29i cm⁻¹, so in r²SCAN+rVV10 the crystal would distort, unless zero-point motion or heat holds it. The ions' response holds only at a minimum. Moving the atoms along the vibration at 29i cm⁻¹ would lower the space group to C2/m, or further, depending on how its components are combined. As calculated, the static permittivity would be 8.92 in the plane of a and b and 7.97 along c, with a mean of 8.61.", "The lowest optical vibration's kinetic energy is 98% Br, and the highest one's 61% Br and 39% Os.", "By site, the lowest vibration's kinetic energy is 51% Br2 and 47% Br1.", "Spin–orbit coupling more than halves the gap in r²SCAN+rVV10, so these values, which leave it out, may be far off.", "Where the gap without exact exchange is narrow or closed, as it is here, HSE06's electronic permittivity can be far off.", "The structure's symmetry forbids piezoelectricity.", "For comparison, the crystal was relaxed again and calculated wholly in PBEsol, with a U of 2.5 eV on Os, without dispersion forces. Its volume there is 0.7% larger. Its gap on the k-mesh is then 0.84 eV. That gives a mean electronic permittivity of 4.61 and no firm static one, with the lowest vibration at 27i cm⁻¹. That relaxation, and any run in PBEsol with phonons or Berry phases, count in this record's times, but not in its values.", "The remaining notes are on the crystal's structure and ground state.", "The crystal's relaxation began in space group Fm-3m with 9 atoms in the primitive cell, and didn't keep that symmetry.", "The crystal lies 5 meV per atom above another structure of this formula, one from our own calculations in space group P2_1/c.", "The magnetic order is undecided, since the states that were compared may fill their orbitals differently.", "Against the structure on which the magnetic orders were first compared, the lowest one's relaxation strains the crystal by up to 6.0% and shifts atoms by up to 0.12 Å.", "By the formula's charges, its Os has four 5d electrons, and in an octahedron spin–orbit coupling usually leaves such an ion with no moment (J = 0). So the real crystal may well have no moments on Os, and no order of them. In our tests K₂OsBr₆ and Ba₂YIrO₆ kept their moments even with the coupling, though both are really non-magnetic (Warzanowski et al., doi:10.1103/PhysRevB.108.125120, 2023; and Hammerath et al., arXiv:1707.06027, 2017)."]}, "run_times": {"this_property": ["r²SCAN+rVV10 finite-difference Γ-point phonons with their ground state (18 atoms, 72 k-points, spin-polarised): 5.1 min on 16 vCPUs (AMD EPYC).", "r²SCAN+rVV10 single point with Berry-phase polarisation, 11 runs (18 atoms, 100 k-points, spin-polarised): 9 to 63 s each on 16 vCPUs (AMD EPYC), summing to 5.0 min.", "HSE06 single point (18 atoms, 3×3×3 k-mesh, spin-polarised): 31 s on 16 vCPUs (AMD EPYC).", "HSE06 DFPT permittivity and Born charges with their ground state (18 atoms, 3×3×3 k-mesh, further k-points of its own for the field's response, spin-polarised): 4.3 min on 32 vCPUs (AMD EPYC).", "r²SCAN+rVV10 finite-difference Γ-point phonons with their ground state (18 atoms, 294 k-points, spin-polarised): 57 min on 16 vCPUs (AMD EPYC).", "PBEsol+U single point, 5 runs (18 atoms, spin-polarised): from 10 s (3×3×3 k-mesh) to 21 s (72 k-points) on 4 vCPUs (AMD EPYC), summing to 64 s.", "PBEsol+U single point (18 atoms, 128 k-points, spin-polarised): 16 s on 16 vCPUs (AMD EPYC).", "PBEsol+U search for the lowest filling of the orbitals, 2 runs (18 atoms, 4 k-points, spin-polarised, light settings): 5 to 33 s each on 4 vCPUs (AMD EPYC).", "PBEsol+U relaxation (18 atoms, 36 k-points, spin-polarised, 5 steps): 13 s on 16 vCPUs (AMD EPYC).", "PBEsol+U single point with band energies, 2 runs (18 atoms, 72 k-points, spin-polarised): 16 s (bands at 29 k-points) and 22 s (bands at 47 k-points) on 16 vCPUs (AMD EPYC).", "PBEsol+U DFPT Γ-point phonons, permittivity and Born charges with their ground state (18 atoms, 54 k-points, 96-point k-mesh for the field's response in a reduced basis, spin-polarised): 16 min on 16 vCPUs (AMD EPYC).", "PBEsol+U DFPT Γ-point phonons with their ground state (18 atoms, 192 k-points, spin-polarised): 52 min on 16 vCPUs (AMD EPYC).", "Together these used 39 vCPU-hours."]}}